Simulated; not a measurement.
{"formula": "ZrSi2", "space_group": "Cmcm", "property": "the elastic constants, and the bulk, shear and Young's moduli", "method": {"name": "small strains, starting from the crystal as relaxed in OFR2", "program": "VASP 6.6.1", "run_in": "OFR2", "as_run": ["VASP strained the relaxed crystal, in OFR2."], "in_general": "The cell is strained slightly along each independent direction, its atoms are relaxed, and the elastic constants are read from the stresses, in the ground state's own method and magnetic order. The moduli are Hill's means for a dense polycrystal at 0 K. They say how a perfect crystal gives at first, and nothing of when it yields or breaks. Our DFT code, VASP or ABINIT gives the forces and stresses, and our own scripts fit the constants to them. Outside our DFT code they also relax the atoms, and they correct VASP's stress for its cutoff."}, "notes": ["VASP strained the relaxed crystal, in OFR2."], "caution": "Some of these results are doubtful; see the notes after them.", "structure": {"cell": {"a": 3.68, "b": 14.824, "c": 3.659}, "sites": [["Zr", "4c", 0, 0.1062, 0.25], ["Si", "4c", 0, 0.4479, 0.25], ["Si", "4c", 0, 0.7497, 0.25]], "relaxed_in": "OFR2", "starting_structure": "a measured one from the Crystallography Open Database"}, "values": {"bulk_modulus_in_GPa": 135, "shear_modulus_in_GPa": 98, "Young's_modulus_in_GPa": 236}, "notes_on_the_results": {"notes": ["Elastic constants in GPa (atoms relaxed under strains of about 2%, x along a and y in the plane of a and b): C₁₁ = 257, C₁₂ = 84.6, C₁₃ = 96.5, C₂₂ = 188, C₂₃ = 72.0, C₃₃ = 287, C₄₄ = 106, C₅₅ = 125, C₆₆ = 109.", "A polycrystal, by Hill's mean: bulk modulus 135 GPa, shear modulus 97.6 GPa, Young's modulus 236 GPa, Poisson's ratio 0.21.", "The constants are rough, as a strained cell's atoms didn't fully settle."], "on_the_method": {"caveats": ["The constants are rough, as a strained cell's atoms didn't fully settle."]}}, "run_times": {"this_calculation": ["The learned potential PET-OMat, finite-difference Hessian to precondition DFT's relaxation, 6 runs (6 atoms): 10 to 12 s each on 4 vCPUs (AMD EPYC), summing to 63 s.", "VASP, OFR2 relaxation in a fixed cell for the elastic constants, 5 runs (6 atoms, 6,156 k-points): from 3.6 h (15 steps) to 5.7 h (12 steps) on 32 vCPUs (AMD EPYC), summing to 21 h.", "VASP, OFR2 relaxation in a fixed cell for the elastic constants, unconverged (6 atoms, 6,156 k-points, 26 steps): 9.0 h on 32 vCPUs (AMD EPYC).", "VASP, OFR2 single point for the elastic constants (6 atoms, 6,156 k-points): 1.9 h on 32 vCPUs (AMD EPYC).", "Together these used 1015 vCPU-hours."]}}